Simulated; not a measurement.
{"formula": "Hg2CdS3", "space_group": "Cc", "property": "point defect", "of": {"defect": "S vacancy", "site": ["S", "4a", 0.3727, 0.4163, 0.1234]}, "method": {"name": "HSE06 supercell at one k-point, with the atoms held where r²SCAN+rVV10 left them after a search in PBEsol, and corrected for its size", "program": "VASP 6.6.1, with our DFT code for the band gap and the permittivities, and pydefect 0.10.1 for the correction", "known_error": "Seven anion vacancies' levels were 0.5 eV from measured ones on average."}, "notes": ["A shallow level's depth isn't the hybrid's own, since the model takes its mass and permittivity from the study in r²SCAN."], "caution": "Some of these results are doubtful; see the notes after them.", "structure": {"cell": {"a": 7.2, "b": 12.468, "c": 7.207, "beta": 109.52}, "sites": [["Hg", "4a", 0.0004, 0.0831, -0.0008], ["Hg", "4a", 0, 0.2507, 0.5], ["Cd", "4a", 0.4993, 0.0834, 0.4988], ["S", "4a", 0.3727, 0.4163, 0.1234], ["S", "4a", 0.3766, 0.0818, 0.1264], ["S", "4a", 0.3762, 0.249, 0.624]], "relaxed_in": "r²SCAN+rVV10", "starting_structure": "a calculated one from the Alexandria database"}, "values": {"host_band_gap_eV": 0.95, "stable_charges": [2, 1, 0], "further_charges_may_be_stable": true, "transition_levels": [{"charges": "+2/+1", "above_valence_band_eV": 0.94, "below_conduction_band_eV": 0.02, "kind": "shallow donor"}, {"charges": "+1/0", "above_valence_band_eV": 0.95, "below_conduction_band_eV": 0.0, "kind": "shallow donor"}]}, "ground_state": {"method": "r²SCAN+rVV10", "program": "our DFT code", "energy_above_hull_meV_per_atom": 32, "magnetic_order": "none"}, "notes_on_the_results": {"notes": ["Charges from +2 to 0 were calculated, in a supercell of 48 atoms whose images lie 11.0 Å apart. There, at one mean-value k-point, away from Γ, VASP relaxed ten defect structures with PBEsol, and then, with r²SCAN+rVV10, the best at each charge that the defect held. A relaxation stops, often at its first step in the second functional, once it is predicted to gain under 4 meV more in the first or 8 meV in the second, and that gain is counted. One that runs out of steps may have up to 50 meV left. The size correction (after Kumagai and Oba) uses a static permittivity taken as 15.5 to 16.5 by axis. In our DFT code's perturbation theory with r²SCAN a polar vibration is too near zero in frequency to fix the permittivity, and that vibration is taken as real and very soft. That functional gives this crystal a direct gap of only 0.37 eV, so the permittivity is a rough one, from a coarse k-mesh that avoids the points of high symmetry. Of three sites it is on the one that is lowest at a charge of +2, by 0.02 and 0.25 eV in PBEsol. Its other charges were started only there, and on another site its levels may differ.", "VASP then ran HSE06 on two of the defect's structures and on the perfect cell, with the atoms held. Those are the states that were stable in r²SCAN or might become so, and the hybrid hasn't tested any other charge. The valence-band top is the perfect cell's highest level, moved by r²SCAN's step from its k-point to the true top, and the gap of 1.0 eV is HSE06's by our DFT code. These values leave out spin–orbit coupling, which narrows the ground state's gap by 0.05 eV.", "As the Fermi level rises through the gap, the defect's charge goes from +2 to +1, then 0. (+2/+1) is shallow: no deeper state of its electron was found, and a hydrogen-like model with a calculated band mass of 0.081 free-electron masses binds it by roughly 0.017 eV. (+1/0) is shallow: no deeper state of its electron was found, and a hydrogen-like model with a calculated band mass of 0.081 free-electron masses binds it by under 0.01 eV. No negative state was found to be stable in the gap.", "Counting from the valence-band top, the study from r²SCAN+rVV10's energies, in the same gap, has (+2/0) at 0.74 eV.", "At a charge of +2, its nearest Cd (at first 2.53 Å away) moves about 0.65 Å outwards, and its 3 nearest Hg (at first 2.55 Å away) move about 0.6 Å outwards.", "No run was made at a negative charge, since the search stops where PBEsol shows no level of the defect's own for more electrons, so such a state isn't ruled out.", "The remaining notes are on the crystal's structure and ground state.", "In r²SCAN+rVV10, a gap as narrow as this crystal's is often half the real one, or less."]}, "run_times": {"this_property": ["Our DFT code, r²SCAN single point, 2 runs (12 atoms): 30 s (32 k-points) and 79 s (135 k-points) on 4 vCPUs (Intel Xeon).", "Our DFT code, r²SCAN single point with band energies (12 atoms, 84 k-points, bands at 150 k-points): 23 s on 16 vCPUs (AMD EPYC).", "Our DFT code, r²SCAN single point with band energies, 2 runs (12 atoms): 19 s (4×4×4 k-mesh, bands at 4 k-points) and 57 s (84 k-points, bands at 5 k-points) on 4 vCPUs.", "Our DFT code, HSE06 single point (12 atoms, 63 k-points): 3.0 min on 16 vCPUs (AMD EPYC).", "Our DFT code, r²SCAN DFPT permittivity and Born charges with their ground state (12 atoms, 3×3×3 k-mesh): 2.7 min on 16 vCPUs (AMD EPYC).", "Our DFT code, r²SCAN DFPT Γ-point phonons with their ground state (12 atoms, 3×3×3 k-mesh): 19 min on 16 vCPUs (AMD EPYC).", "pydefect, finite-size charge corrections, 9 runs: 2 to 3 s each on 4 vCPUs (AMD EPYC), summing to 23 s.", "Its runs, timed or not, include those on the perfect crystal, and the semilocal search for the defect's structures."]}}